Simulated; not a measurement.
{"formula": "AlVO3", "space_group": "Pnma", "property": "magnetic ordering temperature, exchange couplings and magnons", "method": {"name": "r²SCAN+U (U = 1 eV on V) fit to collinear orders' energies, with a classical Monte Carlo", "program": "The DFT code and UppASD 6.0.2", "known_error": "On oxides and fluorides with a U it was mostly too low, and came within a quarter of the measured ordering temperature for 7 of 9 in our first test but only 1 of 11 in a second, where it gave 0.1 to 2 times the measured one, and it was far too high for a ferromagnetic iodide."}, "notes": ["The couplings are from the energies of collinear orders, with the relaxed crystal held. 15 runs were made, in cells of up to 40 atoms. The k-meshes have 32 to 72 points.", "The Curie–Weiss temperature is much rougher than an ordering temperature, and can have the wrong sign where couplings compete.", "A coupling's neighbours are the number of such pairs that an atom of its first site has, on average.", "With the same couplings, quantum spins S would have mean-field and Curie–Weiss temperatures (S + 1)/S times as large as these classical ones.", "With a U the couplings and magnons may still be too strong. Classical spins order too low, which can hide that in the temperature.", "The remaining notes are on the crystal's structure and ground state.", "In our tests on oxides, the gap in r²SCAN with a U missed measured ones by 0.5 eV on average, and was about as often too wide as too narrow.", "r²SCAN+U can choose the wrong magnetic order, or give one to a crystal that really has none."], "structure": {"cell": {"a": 5.159, "b": 6.901, "c": 4.992}, "sites": [["Al", "4a", 0, 0, 0], ["V", "4c", 0.0578, 0.25, 0.4908], ["O", "4c", 0.4349, 0.25, 0.3864], ["O", "8d", 0.1733, 0.5548, 0.3329]], "relaxed_in": "r²SCAN+U (U = 1 eV on V)", "starting_structure": "a calculated one from the Open Quantum Materials Database"}, "values": {"curie_temperature_K": 81, "mean_field_temperature_K": 116, "curie_weiss_temperature_K": 116, "model_keeps_the_order": true, "magnon_bandwidth_meV": 52, "spin_wave_stiffness_meV_Å2": 62, "exchange_stiffness_pJ_per_m": 1.1, "mean_spins_with_what_they_induce_μB": {"V": 2.0}, "chief_couplings": [{"pair": "V–V", "distance_Å": 3.5, "neighbours": 2, "J_meV": 1.8}, {"pair": "V–V", "distance_Å": 3.53, "neighbours": 2, "J_meV": 8.3}, {"pair": "V–V", "distance_Å": 3.65, "neighbours": 2, "J_meV": 0.8}, {"pair": "V–V", "distance_Å": 4.7, "neighbours": 4, "J_meV": 2.0}, {"pair": "V–V", "distance_Å": 4.99, "neighbours": 2, "J_meV": -0.1}, {"pair": "V–V", "distance_Å": 5.16, "neighbours": 2, "J_meV": 0.26}, {"pair": "V–V", "distance_Å": 5.31, "neighbours": 4, "J_meV": -0.04}]}, "ground_state": {"method": "r²SCAN+U", "program": "dft", "energy_above_hull_meV_per_atom": 88, "magnetic_order": "ferromagnetic"}, "notes_on_the_results": {"notes": ["They are fitted to E = −Σ J e·e over pairs of unit vectors, so a positive J favours parallel spins. There are 7 couplings, out to 5.3 Å, which take in those of longer bonds. The fit misses the energies by 0.04 meV per spin, where those energies span 26 meV per spin.", "All of one atom's couplings add up to: V +30.0 meV.", "In the model this order is stable against every small turn, so no spiral, canting or other order lies lower.", "The magnons are from linear spin-wave theory without anisotropy. Their stiffness is the geometric mean of three principal values that run from 47 to 74 meV Å².", "The remaining notes are on the crystal's structure and ground state.", "Another structure of this formula, one from the Materials Project in space group R-3, lies 65 meV per atom below the crystal.", "The gap depends on the magnetic order: on the k-points of the final runs in r²SCAN+U, an order with opposed spins at +5.8 meV per V has a gap about 0.3 eV wider than the given order's."]}, "run_times": {"this_property": ["r²SCAN+U single point, 4 runs (20 atoms, 72 k-points, spin-polarised): 16 to 30 s each on 4 vCPUs (AMD EPYC), summing to 96 s.", "r²SCAN+U single point, 11 runs (40 atoms, spin-polarised): from 10 s to 17 s (both of those: 32 k-points) on 16 vCPUs (AMD EPYC), summing to 2.6 min.", "UppASD, classical Heisenberg Monte Carlo temperature scan with the model's ground state and spin waves (4 spins and 36 couplings per cell, supercells of some thousands of spins): 19 s on 16 vCPUs (AMD EPYC).", "Together these used 54 vCPU-minutes."]}}